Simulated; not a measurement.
{"formula": "LiSrScCl6", "space_group": "P-31c", "property": "spin–orbit splittings at the band edges", "method": {"name": "r²SCAN with spin–orbit coupling", "program": "dft", "known_error": "In our tests on 11 semiconductors with no atom heavier than tellurium, r²SCAN's split-off energies were typically 5% under the measured ones (in Carrier and Wei, arXiv:cond-mat/0403409), while its gaps are usually too narrow, and its spin splittings have had only one test against measurement (Sakano et al., arXiv:1205.3005)."}, "notes": ["The bands, and so the gap, were made self-consistent with spin–orbit coupling, with no atom moved.", "The crystal has an inversion, which with time reversal keeps every level twofold, so no band's spins are split.", "Coordinates of k are in the reciprocal axes of the conventional cell.", "The remaining notes are on the crystal's structure and ground state.", "The gap of a halide in r²SCAN+rVV10 is typically 25 to 35% too narrow, by our tests."], "values": {"r²SCAN_gap_without_the_coupling_eV": 4.48, "r²SCAN_gap_with_the_coupling_eV": 4.47, "valence_top_at": "near k = (0.25, 0, 0)", "conduction_bottom_at": "M", "valence_spin_splitting_meV": 0, "valence_spin_splitting_coefficient_α_eV_Å": 0, "conduction_spin_splitting_meV": 0, "conduction_spin_splitting_coefficient_α_eV_Å": 0}, "structure": {"cell": {"a": 6.485, "c": 12.416}, "sites": [["Li", "2c", "1/3", "2/3", 0.25], ["Sr", "2b", 0, 0, 0], ["Sc", "2d", "2/3", "1/3", 0.25], ["Cl", "12i", 0.0059, 0.3655, 0.6355]], "relaxed_in": "r²SCAN+rVV10", "starting_structure": "a calculated one from the Alexandria database"}, "ground_state": {"method": "r²SCAN+rVV10", "program": "dft", "energy_above_hull_meV_per_atom": 16, "magnetic_order": "none"}, "notes_on_the_results": {"notes": ["Without the coupling, neither edge is a threefold level that lies clear of the other bands, so no split-off energy is given."]}, "run_times": {"this_property": ["r²SCAN single point, 2 runs (18 atoms): 12 s (32 k-points) and 16 s (108 k-points) on 4 vCPUs (Intel Xeon).", "r²SCAN single point with band energies, 3 runs (18 atoms, 32 k-points): from 8 s (bands at 24 k-points) to 18 s (bands at 57 k-points) on 16 vCPUs (Intel Xeon), summing to 37 s.", "r²SCAN+SOC single point with band energies (18 atoms, 32 k-points, with a search for the band edges over many further k-points): 23 s on 16 vCPUs (Intel Xeon).", "Together these used 18 vCPU-minutes."]}}